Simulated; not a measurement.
{"formula": "Au6AlGe2", "space_group": "C2/m", "property": "optical response and colour of a metal", "method": {"name": "r²SCAN", "program": "dft", "known_error": "In our tests on 21 metals, its reflectance near 633 nm missed the measured one by 4 percentage points in the median, but by 19 to 28 in copper, TiN and AuAl₂, and in an earlier test by 38 in VN."}, "notes": ["The spectrum is that of independent particles, without local fields or spin–orbit coupling. The free electrons' damping isn't calculated, but taken as 0.1 eV. The transitions between bands are smeared by 0.1 eV, and their lifetimes, which would smooth peaks and dips, are left out.", "A reflectance is a flat surface's at normal incidence, and the colour is that of its mirror reflection in daylight. They and ε are means over polarisations. The film is free-standing and has that mean ε, and the sunlight is AM1.5G. The sphere is far smaller than the wavelength, and a value for a range is a mean over photon energy.", "r²SCAN puts the filled d bands of Au too high, so any transitions from them begin too low, in a true metal by some tenths of an eV.", "The lowest plasmon is taken as the first energy at which ε₁ rises through zero with an ε₂ under 2, or under 5 if that zero is sharp. The strongest peak of energy loss can lie far higher. Over 8 eV ε₁ often grazes zero, so the plasmon can be many eV wide, and another zero could have counted. Its energy hasn't been tested against measurement."], "structure": {"cell": {"a": 11.731, "b": 4.71, "c": 7.523, "beta": 128.02}, "sites": [["Au", "4i", 0.1552, 0, 0.8449], ["Au", "4i", 0.3045, 0, 0.336], ["Au", "4i", 0.4735, 0, 0.1537], ["Al", "2a", 0, 0, 0], ["Ge", "4i", 0.14, 0, 0.4675]], "relaxed_in": "r²SCAN", "starting_structure": "a calculated one from the Alexandria database"}, "values": {"unscreened_plasma_energy_of_free_electrons_eV": 5.79, "least_unscreened_plasma_energy_over_polarisations_eV": 5.52, "polarisation_of_plasmon_and_onset": "in the direction in which the crystal conducts best", "lowest_plasmon_eV": 11.73, "interband_onset_eV": null, "reflectance_percent": {"450 nm": 66, "550 nm": 69, "633 nm": 70, "650 nm": 70}, "permittivity_at_633_nm": {"ε1": -14, "ε2": 23}, "interband_ε2": {"0.5 eV": 103, "0.75 eV": 69, "1 eV": 55, "1.25 eV": 37, "1.5 eV": 30, "2 eV": 22, "3 eV": 10, "5 eV": 5.3}, "plasmonic_quality_−ε1/ε2_at_633_nm": 0.62, "colour_CIELAB": {"L*": 86, "a*": 0, "b*": 2, "C*": 2}, "sunlight_absorbed_by_an_opaque_piece_percent": 28, "daylight_through_a_10_nm_film_percent": 20, "width_of_hyperbolic_range_eV": 0.0, "absorption_of_a_small_sphere_in_water_um2_per_um3": {"400 to 700 nm": 14, "700 to 1350 nm": 3.3}, "mean_interband_ε2_from_800_to_2500_nm": 55}, "ground_state": {"method": "r²SCAN", "program": "dft", "energy_above_hull_meV_per_atom": 115, "magnetic_order": "none"}, "notes_on_the_results": {"notes": ["The free electrons' plasma energy is 5.79 eV (6.2 along b, 5.7 at 13° from a and 5.5 at 25° from c). The plasmon is given for light polarised in the direction in which the crystal conducts best. With the transitions between bands, the lowest plasmon lies at 11.73 eV, where that polarisation's ε₁ rises through zero and ε₂, with the free electrons' part, is 1.9.", "For light polarised in the direction in which the crystal conducts best, the ε₂ of the transitions between bands is already over 1 at 0.3 eV, the lowest energy that is looked at, so no onset is given. A clear window, in which it stays under 1 just above the plasmon, is looked for only where the plasmon lies under 5 eV.", "At 633 nm, by axis, ε is −19 + 20i at 22° from a, −15 + 25i along b and −8.6 + 24i at 16° from c. Depending on the polarisation, the reflectance runs from 64 to 75%, a contrast of 10 points by the unrounded values.", "The absorption of a small sphere of it in water has no strong, clear peak between 0.5 and 5 eV, but rises to 92 μm² per μm³ by 5 eV. The sphere's plasmon needs ε₁ near −3.5 and a small ε₂."]}, "run_times": {"this_property": ["r²SCAN single point with independent-particle optics (9 atoms, 360 k-points, 123 bands, k·p interpolation between the k-points): 3.7 min on 4 vCPUs (Intel Xeon)."]}}